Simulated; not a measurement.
{"formula": "Ba4AgAu3", "space_group": "Pm", "property": "plasma frequency and Fermi velocity", "method": {"name": "r²SCAN", "program": "The DFT code and BoltzTraP2 26.3.1", "known_error": "In our tests on 28 metals, its plasma frequencies missed the measured ones by 13% in the median and were mostly too high, most of all in the magnets Fe and FeSn, at 1.7 and 2.6 times the measured."}, "notes": ["BoltzTraP2 interpolated the bands from 559 irreducible k-points. The sums over the Fermi surface are at 300 K, without spin–orbit coupling. The plasma frequency is Drude's, unscreened. All electrons are taken to have one mean free path λ, which isn't calculated. Correlations that make electrons heavier are left out."], "structure": {"cell": {"a": 6.466, "b": 4.979, "c": 8.47, "beta": 90.32}, "sites": [["Ba", "1a", 0, 0, 0], ["Ba", "1a", 0.2213, 0, 0.4925], ["Ba", "1b", 0.4883, 0.5, 0.8701], ["Ba", "1b", 0.7183, 0.5, 0.3592], ["Ag", "1a", 0.7368, 0, 0.6481], ["Au", "1a", 0.4984, 0, 0.1417], ["Au", "1b", 0.2185, 0.5, 0.2205], ["Au", "1b", 0.9788, 0.5, 0.7164]], "relaxed_in": "r²SCAN", "starting_structure": "a calculated one from the Open Quantum Materials Database"}, "values": {"plasma_frequency_eV": 2.65, "rms_fermi_velocity_1e5_m_per_s": 3.79, "resistivity_times_mean_free_path_1e-16_ohm_m2": 28.6, "lowest_plasma_frequency_eV": 2.38, "highest_plasma_frequency_eV": 2.97, "resistivity_times_mean_free_path_along_best_axis_1e-16_ohm_m2": 23.8, "resistivity_times_mean_free_path_along_worst_axis_1e-16_ohm_m2": 34.7}, "ground_state": {"method": "r²SCAN", "program": "dft", "energy_above_hull_meV_per_atom": 0, "magnetic_order": "none"}, "notes_on_the_results": {"notes": ["The plasma frequency is 2.97 eV along b, 2.58 at 21° from [10−1] and 2.38 at 6° from [101], with a root mean square of 2.65. On their own k-mesh, these sums have 0.64 states per eV and atom at the Fermi level.", "The resistivity times λ is 23.8 × 10⁻¹⁶ Ω m² along b, 29.4 at 26° from [10−1] and 34.7 at 10° from [101], with a harmonic mean of 28.6."]}, "run_times": {"this_property": ["r²SCAN single point with band energies, 5 runs (8 atoms, 168 k-points): from 17 s (bands at 84 k-points) to 35 s (bands at 559 k-points) on 16 vCPUs (AMD EPYC), summing to 2.2 min.", "BoltzTraP2, band interpolation and Boltzmann transport, 3 runs (8 atoms): from 3 s (5 bands, 559 irreducible k-points) to 4 s (5 bands, 210 irreducible k-points) on 4 vCPUs (AMD EPYC), summing to 11 s.", "Together these used 36 vCPU-minutes."]}}